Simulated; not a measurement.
{"formula": "Sr3IrCu", "space_group": "Pmmn", "property": "electric field gradients and quadrupole couplings", "method": {"name": "r²SCAN", "program": "dft", "known_error": "These runs use's own PAW data, which differ from the ground state's."}, "notes": ["The gradients are for atoms at rest. Vzz is the tensor's principal value of largest size. A coupling is the size of eQVzz/h, for the isotope's tabulated quadrupole moment Q (Stone, IAEA, INDC(NDS)-0833, 2021). A site's number counts its element's sites in the structure's order.", "Spin–orbit coupling is left out, which can move the gradients at and beside Ir. In our tests it moved some heavy elements' by next to nothing, and Bi's in Bi₂Se₃ by over half."], "caution": "Some of these results are doubtful; see the notes after them.", "values": {"sites": {"Sr1": {"Vzz_1e21_V_per_m2": 10.0, "asymmetry": 0.32, "isotope": "87Sr", "quadrupole_coupling_size_MHz": 74.1, "highest_NQR_line_MHz": 12.2}, "Sr2": {"Vzz_1e21_V_per_m2": 3.79, "asymmetry": 0.23, "isotope": "87Sr", "quadrupole_coupling_size_MHz": 28.0, "highest_NQR_line_MHz": 4.64}, "Ir": {"Vzz_1e21_V_per_m2": 10.2, "asymmetry": 0.33, "Vzz_axis": "along a", "isotope": "191Ir", "quadrupole_coupling_size_MHz": 202, "highest_NQR_line_MHz": 103}, "Cu": {"Vzz_1e21_V_per_m2": 3.46, "asymmetry": 0.93, "isotope": "63Cu", "quadrupole_coupling_size_MHz": 18.4, "highest_NQR_line_MHz": 10.4}}}, "structure": {"origin_choice": 2, "cell": {"a": 4.445, "b": 9.814, "c": 6.97}, "sites": [["Sr", "2a", 0.25, 0.25, 0.2311], ["Sr", "4e", 0.25, 0.0593, 0.7099], ["Ir", "2b", 0.25, 0.75, 0.4583], ["Cu", "2b", 0.25, 0.75, 0.107]], "relaxed_in": "r²SCAN", "starting_structure": "a calculated one from the Alexandria database"}, "ground_state": {"method": "r²SCAN", "program": "dft", "energy_above_hull_meV_per_atom": 72, "magnetic_order": "none"}, "notes_on_the_results": {"notes": ["By Löwdin's projections in the DFT code, Ir's d orbitals hold 8.36 electrons, and dxy + dx²−y² − (dxz + dyz)/2 − dz² is −0.06, with z along the axis of Vzz. These counts move charge from anions to cations, so they compare only between sites with like neighbours, and to about 0.03 electron. A positive imbalance makes Vzz more positive, but uneven p orbitals, which aren't counted, often outweigh it.", "The gradient at Ir is less sure than the known error says.", "At Sr1, Sr2 and Cu, a coarser mesh of k-points may change the gradient by up to a quarter, or by 0.04 × 10²¹ V/m² where it is small.", "Where the asymmetry is near 1, Vzz's sign and axis say little."]}, "run_times": {"this_property": ["r²SCAN single point with electric field gradients (10 atoms, 1,248 k-points): 3.5 min on 4 vCPUs (Intel Xeon).", "r²SCAN single point with electric field gradients on a coarser k-mesh as a check (10 atoms, 616 k-points): 2.0 min on 4 vCPUs (Intel Xeon).", "r²SCAN single point (10 atoms, 288 k-points): 38 s on 4 vCPUs (AMD EPYC).", "Together these used 25 vCPU-minutes."]}}